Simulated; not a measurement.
{"formula": "CdCr2O4", "space_group": "Fd-3m", "property": "the electronic and static permittivities, Born charges and optical vibrations at Γ", "method": {"name": "the dielectric response, starting from the crystal as relaxed in r²SCAN+U (U = 1 eV on Cr)", "program": "our DFT code", "run_in": "PBEsol+U", "as_run": ["Perturbation theory here doesn't take r²SCAN+U with spin, so the crystal was relaxed again in PBEsol+U, with a U of 2.8 eV on Cr. Its cell is then 0.7% smaller, and its gap on the k-mesh is 2.08 eV."], "by_quantity": ["birefringence: PBEsol+U, of the electrons alone, at long wavelengths, on the crystal relaxed again in that, with a U of 2.8 eV on Cr; in size", "electronic permittivity, static permittivity: PBEsol+U, on the crystal relaxed again in that, with a U of 2.8 eV on Cr", "refractive index: PBEsol+U, of the electrons alone, at long wavelengths, on the crystal relaxed again in that, with a U of 2.8 eV on Cr"], "in_general": "Perturbation theory gives the electronic permittivity and Born charges, without dispersion corrections. Where it can't take the ground state's functional, the crystal is relaxed in another. Harmonic vibrations give the ions' part. Against measurements, r²SCAN's electronic permittivity was typically 5% off (HSE06's 2%), at worst 31% high or 66% low, and the top frequency 3%. Across 120 crystals, r²SCAN's static permittivity was typically 4% off below 20, and 21% above. Our DFT code gives the electrons' response and force constants. A repeat uses VASP. Our own scripts take slopes where VASP gives only forces or Berry phases, impose symmetry and sum rules, find the modes, and apply Gonze and Lee's formulas.", "caveats": ["In our tests on other crystals, without a U, PBEsol's electronic permittivity was typically 10% above measurement, and more at narrow gaps."]}, "notes": ["Our DFT code calculated the response to a field and the vibrations at Γ by perturbation theory in PBEsol+U, for the relaxed crystal, in its magnetic order."], "structure": {"origin_choice": 2, "cell": {"a": 8.624}, "sites": [["Cd", "8a", 0.125, 0.125, 0.125], ["Cr", "16d", 0.5, 0.5, 0.5], ["O", "32e", 0.2685, 0.2685, 0.2685]], "relaxed_in": "r²SCAN+U (U = 1 eV on Cr)", "starting_structure": "a measured one from the Crystallography Open Database"}, "values": {"electronic_permittivity": 5.53, "static_permittivity": 10.6, "refractive_index": 2.351, "birefringence": 0, "lowest_optical_vibration_at_Γ_in_cm⁻¹": 128, "highest_vibration_at_Γ_without_the_longitudinal_shift_in_cm⁻¹": 667, "highest_vibration_at_Γ_with_the_longitudinal_shift_in_cm⁻¹": 667}, "notes_on_the_results": {"notes": ["Perturbation theory here doesn't take r²SCAN+U with spin, so the crystal was relaxed again in PBEsol+U, with a U of 2.8 eV on Cr. Its cell is then 0.7% smaller, and its gap on the k-mesh is 2.08 eV. In our tests on other crystals, without a U, PBEsol's electronic permittivity was typically 10% above measurement, and more at narrow gaps.", "Electronic permittivity ε∞, with the ions held: 5.53. Well below the gap and above the vibrations, the mean gives a refractive index of 2.351.", "Born charges in e, as means over directions: Cd +2.38, Cr +3.01 (principal values +2.28, +2.28 and +4.47), O −2.10.", "Static permittivity, with the ions free and the cell held: 10.6. Of the 5.11 that the ions add to the mean, 3.22 comes from the vibration at 465 cm⁻¹ (kinetic energy 67% O and 32% Cr), 0.91 from that at 152 cm⁻¹ (53% Cd, 31% Cr and 16% O) and 0.50 from that at 586 cm⁻¹ (84% O and 15% Cr). The polar vibrations' mean frequency, weighted by what each adds and taken over inverse squares, is 293 cm⁻¹.", "Optical vibrations at Γ, without the longitudinal shift, in cm⁻¹: 128 (×3), 152* (×3), 194 (×3), 315 (×2), 368* (×3), 401 (×3), 425 (×3), 439 (×2), 455 (×2), 465* (×3), 467, 479 (×3), 575 (×3), 586* (×3), 645, 667. Those marked * are infrared-active. The lowest one's kinetic energy is 97% Cd, and the highest one's 100% O. With the field that a long polar wave brings, the polar vibrations reach 655 cm⁻¹ at most, so the highest frequency is still the 667 of one that isn't polar."]}, "run_times": {"this_calculation": ["Our DFT code, PBEsol+U single point, 2 runs (14 atoms, spin-polarised): 11 s (4×4×4 k-mesh) and 15 s (6×6×6 k-mesh) on 4 vCPUs (Intel Xeon).", "Our DFT code, PBEsol+U relaxation (14 atoms, 4×4×4 k-mesh, spin-polarised, 4 steps): 26 s on 4 vCPUs (Intel Xeon).", "Our DFT code, PBEsol+U single point with band energies, 3 runs (14 atoms, 6×6×6 k-mesh, spin-polarised): from 11 s (bands at 17 k-points) to 19 s (bands at 18 k-points) on 4 vCPUs (Intel Xeon), summing to 46 s.", "Our DFT code, PBEsol+U DFPT Γ-point phonons, permittivity and Born charges with their ground state (14 atoms, 5×5×5 k-mesh, 6×6×6 k-mesh for the field's response in a reduced basis, spin-polarised): 2.0 min on 16 vCPUs (AMD EPYC).", "Together these used 39 vCPU-minutes."]}}